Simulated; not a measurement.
{"material": "amorphous SiO₂/largely crystalline HfO₂ with an oxide layer of 75% Tb and 25% Ca", "family": "dipole layers between amorphous silica and largely crystalline hafnia", "design": {"dopant": "Tb", "codopant": "Ca", "share": 25}, "added_cations_1e14_per_cm2": {"Ca": 1.81, "Tb": 5.44}, "method": "Learned potentials made this structure. NEP89 quenched the two films, and PET-MAD relaxed them, and then, with every mass set to 25 u, melted the middle of the stack at 5000 K, held it at 3200 K for 4.5 ps, cooled it to 1400 K in 9 ps and then to 100 K, and relaxed it. r²SCAN in our DFT code at 500 eV (PAW, Γ point, dipole correction) then relaxed it for up to 12 steps, towards 0.12 eV/Å. Atoms tagged 0 stayed where the potentials put them, and those tagged 2 moved as one body. The undoped stacks' and crystalline oxides' values were calculated beforehand in our DFT code, with the same PAW files. A threshold shift is the vacuum step of a blank, which is the same stack with a layer of HfO₂, less this stack's. The learned potential is poor for open 4f shells, so it melted Y in place of Tb, and only the DFT relaxation tells the two apart. There Tb is trivalent, with its 4f electrons held in the core, so their levels are left out of the gap.", "check_against_measurements": "This method missed its check: for six elements, differences between mean shifts were 0.32 V off, where 0.25 was allowed and predicting no change gives 0.44. That supports a large change's direction, and not its size. The other quantities are unchecked. No measured shift was compared for Ca. No measured shift was compared for Tb.", "limits": "There is no silicon channel, gate metal or fixed charge, and the layer was put at the interface by hand. The potentials have no explicit long-range electrostatics. PET-MAD's energies favour large dipoles more than r²SCAN's do, so it probably exaggerates differences between layers. The slab's free faces can set its gap. The melt's height is fixed by an assumed volume for each oxide, which the added thickness mostly repeats.", "note": "This is one small glass. Its step scatters from glass to glass by 0.6 to 1.2 V, depending on the layer, so only the mean of many is a prediction. A state's shares are as our DFT code divides it among the atoms, and another division would give other shares.", "caution": "Some of these results are doubtful; see the notes after them.", "zero_of_the_shifts": "The blank only adds HfO₂ to HfO₂, which should shift nothing, yet its vacuum step lies 0.26 ± 0.05 V from that of the stack with no layer, for an unknown cause. So the zero of these shifts is unsure by about that much, and those from the blank were mostly more negative than the measured ones.", "threshold_shift_of_all_cells_V": {"mean": -0.544, "standard_error": 0.074, "cells": 127, "mean_from_the_stack_with_no_layer": -0.282}, "r2SCAN": {"vacuum_step_hafnia_less_silica_eV": 2.063, "slab_gap_eV": 1.759, "highest_filled_state_shares": {"O": 0.95, "Si": 0.0, "Hf": 0.05, "Tb": 0.0, "Ca": 0.0}, "lowest_empty_state_shares": {"O": 0.6, "Si": 0.4, "Hf": 0.0, "Tb": 0.01, "Ca": 0.0}, "threshold_shift_V": -3.703, "largest_force_left_eV_per_angstrom": 0.195, "dopants": {"Ca": {"effective_coordination_number": 5.63, "oxygen_bond_angstrom": 2.391, "share_of_its_oxygens_on_Si": 0.18, "share_of_its_oxygens_on_Hf": 0.82}, "Tb": {"effective_coordination_number": 5.12, "oxygen_bond_angstrom": 2.252, "share_of_its_oxygens_on_Si": 0.25, "share_of_its_oxygens_on_Hf": 0.71}}, "Si_O_Si_bridges": 43, "oxygens_on_one_Si": 8, "O_O_bonds": 0}, "HSE06_on_that_structure": {"vacuum_step_hafnia_less_silica_eV": 2.067, "slab_gap_eV": 2.725}, "structure_from_the_learned_potentials": {"cell_angstrom": [10.5, 10.5, 29.0], "elements": "O O Si O Si O Si O O O O Si O Si O O Si O O O O O O Si O O O O Si O O O Si Si Si O O Si O O Si O Si O O Si Si O O Si O Si Si O Si Si O O O O O O O O O O O Si O O Si Si O O Hf Hf O O O Hf Hf O O O O Hf Hf O Hf O Hf Hf O O O O O O O Hf Hf O O O O O O O O O Hf Hf O O O Hf Hf O O Hf O Hf O O O O Hf O Hf Hf O Hf Hf O O O O O Hf O Hf O O O Tb O Tb O O O Ca O Ca Tb Tb Tb O O O O O O Tb", "tags": "0000110011101101010100000011000010000101101100111010111101000110010010101112212211121221222121112122111121111221121212222122211122211222121212211111111111111111111", "positions_angstrom": [[2.664, 7.051, 7.355], [5.564, 3.476, 7.827], [6.219, 0.589, 6.857], [2.446, 10.055, 8.767], [4.119, 4.276, 11.583], [8.944, 0.385, 10.164], [6.163, 3.412, 6.326], [1.375, 8.033, 5.322], [6.714, 10.229, 12.625], [6.62, 6.522, 9.831], [10.497, 7.725, 12.144], [8.824, 4.387, 7.144], [4.942, 5.675, 11.661], [3.397, 2.73, 14.057], [7.292, 1.156, 7.969], [0.428, 5.57, 10.382], [5.41, 6.345, 5.833], [4.04, 7.167, 9.667], [6.736, 7.254, 5.523], [1.577, 10.143, 12.243], [0.376, 8.959, 7.574], [8.032, 5.595, 7.824], [9.531, 3.603, 8.384], [0.558, 3.048, 8.406], [3.46, 4.846, 8.405], [6.916, 9.828, 6.122], [4.327, 3.417, 12.903], [6.265, 10.332, 9.967], [0.179, 8.973, 5.976], [4.008, 6.889, 5.139], [3.392, 2.081, 8.427], [5.607, 4.732, 5.509], [1.048, 4.248, 11.044], [7.649, 8.38, 6.314], [3.836, 6.4, 8.282], [9.908, 4.815, 6.004], [5.872, 1.86, 5.86], [3.078, 10.312, 12.797], [5.21, 6.528, 7.431], [1.215, 7.929, 9.881], [0.265, 3.064, 13.67], [7.77, 8.082, 7.924], [5.313, 6.904, 10.702], [9.126, 7.228, 9.856], [9.162, 8.438, 5.676], [3.307, 0.58, 7.804], [7.9, 6.803, 8.905], [1.845, 3.24, 14.016], [0.088, 3.843, 12.245], [0.934, 4.253, 5.898], [2.551, 4.625, 11.459], [4.21, 3.451, 8.69], [7.607, 0.46, 9.404], [4.195, 10.477, 11.575], [1.511, 8.795, 8.647], [5.703, 9.89, 11.468], [0.987, 2.714, 5.276], [4.607, 3.458, 10.26], [1.383, 4.032, 7.428], [1.86, 5.415, 5.265], [4.829, 0.07, 7.553], [1.101, 3.065, 9.91], [10.223, 1.564, 13.511], [2.594, 0.757, 6.349], [7.766, 3.491, 6.345], [9.791, 3.665, 14.811], [0.278, 0.039, 5.469], [2.464, 6.873, 5.735], [5.563, 8.245, 11.52], [0.528, 1.597, 7.658], [0.004, 7.086, 10.705], [1.073, 1.298, 6.128], [9.457, 10.071, 17.188], [1.996, 5.257, 19.181], [8.679, 5.342, 19.831], [2.433, 8.682, 23.441], [0.963, 8.685, 22.047], [0.381, 1.788, 17.635], [8.934, 8.693, 21.84], [2.435, 1.68, 23.44], [6.03, 8.593, 19.831], [10.264, 10.26, 19.947], [10.148, 9.433, 14.36], [1.288, 10.433, 23.861], [2.064, 9.87, 16.461], [2.434, 5.178, 23.438], [10.351, 3.431, 22.325], [4.758, 3.526, 20.143], [7.688, 5.183, 23.425], [3.732, 6.931, 23.81], [5.097, 6.932, 22.335], [3.945, 1.599, 19.709], [3.731, 10.431, 23.816], [10.243, 3.519, 20.1], [7.561, 7.114, 19.87], [4.91, 7.381, 15.638], [8.934, 1.682, 21.843], [3.137, 7.318, 18.344], [0.966, 5.181, 22.042], [5.095, 10.432, 22.337], [3.975, 5.383, 19.53], [8.204, 7.724, 17.504], [5.58, 8.436, 17.907], [5.231, 5.45, 17.936], [3.68, 8.686, 21.855], [7.57, 9.84, 19.352], [10.112, 6.898, 20.274], [9.793, 5.345, 18.137], [7.538, 10.134, 15.396], [6.21, 8.683, 22.041], [5.098, 3.431, 22.334], [1.387, 6.577, 17.692], [5.127, 1.585, 18.045], [6.212, 1.68, 22.048], [1.028, 4.687, 16.692], [10.353, 6.932, 22.323], [0.817, 10.305, 18.136], [8.985, 6.935, 23.793], [6.542, 10.43, 23.859], [7.687, 8.684, 23.426], [8.938, 5.184, 21.84], [6.467, 6.768, 16.793], [1.287, 3.432, 23.861], [8.983, 10.435, 23.803], [3.684, 1.679, 21.854], [2.671, 0.306, 18.832], [9.177, 8.48, 19.39], [7.358, 7.54, 15.045], [7.689, 1.681, 23.431], [10.349, 10.435, 22.328], [3.732, 3.428, 23.81], [9.538, 5.178, 16.115], [0.967, 3.596, 18.442], [6.212, 5.183, 22.04], [6.542, 3.436, 23.856], [1.29, 6.93, 23.856], [4.944, 6.928, 20.301], [8.982, 3.434, 23.796], [3.662, 8.457, 16.778], [3.684, 5.178, 21.854], [8.91, 8.635, 15.806], [0.966, 1.683, 22.046], [6.544, 6.934, 23.854], [7.534, 3.805, 19.444], [6.311, 3.5, 17.742], [4.79, 10.149, 16.089], [3.338, 1.241, 16.692], [4.052, 2.896, 15.486], [3.274, 1.122, 13.758], [2.801, 2.833, 18.48], [9.301, 1.376, 15.805], [7.777, 1.945, 17.322], [8.76, 1.733, 19.527], [6.673, 0.088, 17.371], [9.952, 10.276, 12.402], [5.855, 9.045, 14.414], [3.428, 8.997, 13.679], [5.073, 10.396, 20.242], [2.226, 7.228, 15.95], [10.146, 6.916, 15.442], [0.4, 8.244, 18.185], [7.532, 5.024, 16.47], [1.321, 8.101, 14.211]]}, "structure_after_r2SCAN": {"cell_angstrom": [10.5, 10.5, 29.0], "elements": "O O Si O Si O Si O O O O Si O Si O O Si O O O O O O Si O O O O Si O O O Si Si Si O O Si O O Si O Si O O Si Si O O Si O Si Si O Si Si O O O O O O O O O O O Si O O Si Si O O Hf Hf O O O Hf Hf O O O O Hf Hf O Hf O Hf Hf O O O O O O O Hf Hf O O O O O O O O O Hf Hf O O O Hf Hf O O Hf O Hf O O O O Hf O Hf Hf O Hf Hf O O O O O Hf O Hf O O O Tb O Tb O O O Ca O Ca Tb Tb Tb O O O O O O Tb", "tags": "0000110011101101010100000011000010000101101100111010111101000110010010101112212211121221222121112122111121111221121212222122211122211222121212211111111111111111111", "positions_angstrom": [[2.664, 7.051, 7.355], [5.564, 3.476, 7.827], [6.219, 0.589, 6.857], [2.446, 10.055, 8.767], [4.171, 4.21, 11.616], [9.232, 0.317, 9.869], [6.163, 3.412, 6.326], [1.375, 8.033, 5.322], [6.9, 10.032, 12.794], [6.585, 6.407, 9.775], [10.149, 7.831, 12.142], [8.824, 4.387, 7.144], [4.96, 5.635, 11.677], [3.574, 2.62, 14.114], [7.292, 1.156, 7.969], [0.459, 5.618, 10.572], [5.41, 6.345, 5.833], [4.049, 7.133, 9.68], [6.736, 7.254, 5.523], [1.843, 10.08, 12.263], [0.376, 8.959, 7.574], [8.032, 5.595, 7.824], [9.531, 3.603, 8.384], [0.558, 3.048, 8.406], [3.46, 4.846, 8.405], [6.916, 9.828, 6.122], [4.449, 3.33, 12.906], [6.524, 10.355, 10.113], [0.179, 8.973, 5.976], [4.008, 6.889, 5.139], [3.392, 2.081, 8.427], [5.607, 4.732, 5.509], [1.072, 4.24, 11.132], [7.649, 8.38, 6.314], [3.836, 6.4, 8.282], [9.908, 4.815, 6.004], [5.872, 1.86, 5.86], [3.334, 10.212, 12.852], [5.21, 6.528, 7.431], [1.081, 8.029, 9.989], [0.44, 2.998, 13.797], [7.77, 8.082, 7.924], [5.332, 6.851, 10.704], [9.121, 7.128, 9.785], [9.162, 8.438, 5.676], [3.307, 0.58, 7.804], [7.862, 6.782, 8.898], [2.043, 3.149, 13.995], [0.174, 3.752, 12.35], [0.934, 4.253, 5.898], [2.604, 4.556, 11.475], [4.21, 3.451, 8.69], [7.785, 0.425, 9.36], [4.429, 10.43, 11.622], [1.309, 8.989, 8.826], [5.919, 9.806, 11.588], [0.987, 2.714, 5.276], [4.636, 3.443, 10.246], [1.383, 4.032, 7.428], [1.86, 5.415, 5.265], [4.829, 0.07, 7.553], [1.08, 3.119, 9.912], [10.377, 1.506, 13.704], [2.594, 0.757, 6.349], [7.766, 3.491, 6.345], [10.154, 3.672, 15.034], [0.278, 0.039, 5.469], [2.464, 6.873, 5.735], [5.728, 8.183, 11.441], [0.528, 1.597, 7.658], [-0.113, 7.104, 10.793], [1.073, 1.298, 6.128], [10.059, 9.915, 17.39], [2.651, 4.848, 19.495], [9.329, 5.209, 20.187], [3.141, 8.542, 23.774], [1.671, 8.545, 22.381], [1.026, 1.617, 17.682], [9.642, 8.553, 22.174], [3.143, 1.54, 23.774], [6.738, 8.458, 20.211], [10.929, 10.197, 20.225], [10.616, 9.348, 14.641], [1.996, 10.293, 24.195], [2.53, 9.714, 16.572], [3.142, 5.038, 23.772], [11.059, 3.291, 22.658], [5.35, 3.322, 20.365], [8.396, 5.044, 23.758], [4.44, 6.791, 24.144], [5.805, 6.792, 22.668], [4.573, 1.391, 20.002], [4.439, 10.291, 24.149], [10.827, 3.356, 20.366], [8.295, 7.006, 20.239], [5.268, 7.41, 16.148], [9.642, 1.542, 22.176], [3.642, 7.116, 19.049], [1.674, 5.041, 22.375], [5.803, 10.292, 22.671], [4.577, 5.31, 19.93], [8.626, 7.707, 17.775], [6.095, 8.342, 18.348], [5.754, 5.351, 18.28], [4.388, 8.546, 22.188], [8.247, 9.73, 19.692], [10.897, 6.743, 20.555], [10.316, 5.394, 18.462], [7.967, 10.067, 15.672], [6.918, 8.543, 22.375], [5.806, 3.291, 22.668], [1.861, 6.377, 18.347], [5.637, 1.528, 18.274], [6.92, 1.54, 22.382], [1.486, 4.543, 17.071], [11.061, 6.792, 22.657], [1.37, 10.198, 18.374], [9.693, 6.796, 24.126], [7.249, 10.29, 24.193], [8.395, 8.544, 23.76], [9.646, 5.044, 22.173], [6.918, 6.693, 17.11], [1.995, 3.292, 24.195], [9.691, 10.295, 24.137], [4.392, 1.539, 22.188], [3.449, -0.248, 18.853], [9.847, 8.375, 19.777], [7.711, 7.452, 15.325], [8.397, 1.541, 23.764], [11.057, 10.295, 22.661], [4.44, 3.288, 24.144], [10.058, 5.128, 16.432], [1.504, 3.342, 18.725], [6.92, 5.044, 22.374], [7.25, 3.296, 24.189], [1.998, 6.79, 24.19], [5.718, 6.77, 20.649], [9.69, 3.294, 24.129], [4.122, 8.431, 17.532], [4.392, 5.038, 22.188], [9.311, 8.523, 16.041], [1.674, 1.543, 22.379], [7.251, 6.794, 24.188], [8.15, 3.685, 19.902], [6.914, 3.422, 18.217], [5.25, 10.054, 16.466], [3.812, 1.154, 16.904], [4.222, 2.813, 15.538], [3.508, 1.012, 13.827], [3.174, 2.308, 18.925], [9.788, 1.259, 16.088], [8.368, 1.806, 17.745], [9.255, 1.552, 19.968], [7.187, -0.034, 17.722], [10.244, 10.062, 12.705], [6.162, 8.988, 14.772], [3.777, 8.934, 13.754], [5.766, 10.281, 20.544], [2.73, 7.104, 16.692], [10.613, 6.858, 15.722], [0.981, 8.182, 18.523], [8.058, 4.963, 16.851], [1.983, 8.222, 15.032]]}, "notes_on_the_results": {"known_limit": "Where our DFT code holds a lanthanide's 4f shell in the core, it uses pslibrary's PAW files with an added f projector. That projector was set by agreement with VASP, so a repeat in VASP isn't wholly independent. "}, "run_times": ["melt and quench of 2 cells with the learned potential PET-MAD, 64 runs (163 atoms): 2,043 to 5,479 s each on 4 vCPUs (AMD EPYC, Intel Xeon).", "r²SCAN relaxation in our DFT code, 127 runs (163 atoms): 131 to 1,026 s each on 16 vCPUs (AMD EPYC, Intel Xeon).", "HSE06 single point in our DFT code, 4 runs (163 atoms): 568 to 912 s each on 16 vCPUs (AMD EPYC, Intel Xeon)."]}